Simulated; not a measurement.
{"material": "amorphous In₆₂Sn₃₈ oxide", "family": "amorphous oxide semiconductors", "design": {"base": "In", "second": "Sn", "second_percent": 38, "third": null, "third_percent": 0, "fourth": null, "fourth_percent": 0}, "nominal_atomic_percent": {"In": 23.05, "O": 62.83, "Sn": 14.13}, "method": "One cell of this glass, which learned potentials quenched from the melt and DFT then relaxed. One cell's values scatter about the glass's. Springs kept the hot anions from pairing. So fast a quench leaves more disorder than a real glass has, and the composition may really crystallise or unmix. VASP then calculated the cells in r²SCAN+rVV10 at one k-point, without spin. A cell counts as relaxed if no force is over 0.15 eV/Å. A learned potential proposes how the ions follow a strain or a field, and directions in which it slides are pinned. That can leave one cell's modulus a fifth too high. The moduli are Voigt's averages, an upper bound. Neighbours are counted within 1.32 times the cation's usual distance to its three nearest anions, and their means are over the cations. The mean bond length averages each kind of bond's median. The formation energy is from the elements' crystals and molecules, whose runs had their own cutoff and k-meshes, with no correction. The electrons' responses are plain r²SCAN's. ε∞ is from our DFT code, by perturbation theory on a 3×3×3 mesh, with the cells as VASP had relaxed them. The ions' part of κ is VASP's, with Born charges from a finite field at one k-point. The spectrum is VASP's, of independent electrons on a 3×3×3 mesh, with the empty bands raised by HSE06's shift. Tauc's line is fitted where α is 30,000 to 200,000 per cm, and no gap is given where it ends well below the cells' lowest transitions. The index is at 633 nm, from our DFT code's ε∞, with that spectrum's dispersion.", "check_against_measurements": {"summary": "Against measurements on dense films and bulk glasses of oxides and oxynitrides, this method's mean error, and its root-mean-square error in a change, were: density 1% low and 5% (45 cases); Young's modulus 18% low and 21% (29 cases); index 1% high and 3% (34 cases); dielectric constant κ 3% low and 37% (76 cases); Tauc gap 13% low and 23% (31 cases, and 1 with no value). Over amorphous materials of all sorts, they were 1% high and 2% for 50 bond lengths, and 1% high and 13% for 53 coordination numbers. No formation energy or thermal conductivity was compared. Those cases had ε∞ from VASP's finite field at one k-point, so the index and κ with our DFT code's ε∞ haven't been compared with measurements.", "properties": {"density": {"bar": "met", "least_change_taken_as_resolved": "12%"}, "Young's modulus": {"bar": "missed, with an error in a change of 21% (23% among films), against a bar of 11% and 64% for predicting no change", "least_change_taken_as_resolved": "26%"}, "refractive index": {"bar": "missed, with an error in a change of 4.1% among films, against a bar of 3.5% and 19% for predicting no change", "least_change_taken_as_resolved": "7%"}, "dielectric constant κ": {"bar": "missed, with an error in a change of 37% (45% among films), against a bar of 15% and 90% for predicting no change", "least_change_taken_as_resolved": "57%"}, "mean bond length": {"bar": "missed, with an error in a change of 2.7% among films, against a bar of 2% and 22% for predicting no change", "least_change_taken_as_resolved": "4%"}, "mean coordination number": {"bar": "missed, with an error in a change of 13% (15% among films), against a bar of 10% and 69% for predicting no change", "least_change_taken_as_resolved": "17%"}}}, "atoms_in_the_cell": {"In": 24, "O": 64, "Sn": 14}, "density_g_per_cm3": 6.752, "youngs_modulus_gpa": 120.34, "mean_coordination": 5.711, "mean_bond_length_angstrom": 2.126, "formation_energy_ev_per_atom": -1.762, "static_dielectric_constant": 15.867, "refractive_index": 2.192, "bulk_modulus_gpa": 120.271, "shear_modulus_gpa": 45.131, "electronic_dielectric_constant": 4.478, "hse06_gap_between_levels_at_gamma_ev": 1.998, "failures": [], "structure_from_the_learned_potential": {"cubic_cell_side_angstrom": 11.029, "positions_angstrom": {"In": [[5.95, 2.27, 7.606], [4.5, 0.278, 4.077], [5.604, 8.444, 4.258], [10.107, 7.13, 7.788], [2.443, 5.904, 4.395], [4.227, 0.307, 0.182], [4.149, 10.279, 7.528], [3.883, 2.911, 2.687], [10.552, 7.145, 2.116], [1.82, 6.81, 10.521], [0.222, 9.927, 10.996], [5.011, 7.814, 10.36], [10.914, 4.022, 3.417], [0.69, 4.317, 8.238], [8.477, 8.617, 10.216], [5.193, 4.881, 5.781], [7.1, 10.178, 1.737], [10.335, 1.329, 5.581], [9.631, 1.14, 1.692], [9.494, 1.804, 9.122], [0.302, 10.021, 7.751], [3.773, 4.21, 10.037], [3.196, 8.698, 1.983], [7.827, 5.801, 4.454]], "O": [[3.733, 0.341, 9.29], [6.034, 0.233, 7.949], [10.521, 8.51, 3.707], [1.114, 6.468, 8.356], [8.022, 4.354, 10.591], [2.712, 2.29, 10.729], [2.808, 1.606, 4.378], [10.304, 3.226, 1.505], [6.026, 6.183, 0.303], [4.349, 9.83, 5.461], [2.365, 9.065, 7.934], [8.619, 7.035, 5.941], [4.141, 4.744, 3.702], [1.611, 4.774, 10.648], [0.949, 5.835, 2.895], [2.835, 0.977, 7.103], [3.97, 7.31, 3.373], [9.111, 6.984, 0.599], [2.032, 7.622, 5.543], [3.467, 0.826, 2.055], [3.461, 6.855, 0.884], [1.75, 2.967, 2.368], [9.526, 0.474, 7.605], [4.471, 4.062, 1.041], [5.02, 8.193, 8.078], [6.622, 9.041, 0.002], [6.364, 5.459, 7.623], [8.169, 6.861, 8.836], [7.955, 0.809, 2.821], [6.604, 6.185, 2.787], [10.556, 8.611, 6.386], [3.653, 9.333, 0.086], [7.932, 9.183, 8.147], [5.553, 3.089, 9.623], [8.544, 1.579, 10.893], [1.455, 4.11, 5.027], [0.848, 10.829, 5.859], [0.198, 2.771, 9.639], [8.994, 10.718, 5.28], [6.062, 0.932, 0.734], [0.562, 2.464, 6.945], [7.63, 8.669, 3.274], [9.389, 2.947, 4.507], [7.074, 1.447, 5.852], [10.84, 0.948, 3.527], [6.954, 4.076, 5.006], [9.241, 5.569, 2.931], [0.655, 0.735, 0.985], [7.932, 2.886, 8.2], [0.7, 0.18, 9.366], [4.5, 3.005, 6.295], [9.821, 5.038, 7.887], [2.62, 3.47, 8.255], [6.978, 9.16, 5.837], [9.289, 10.046, 0.749], [10.496, 8.692, 9.341], [5.505, 1.978, 3.583], [5.145, 9.791, 2.684], [2.01, 9.874, 3.27], [6.021, 6.803, 5.461], [7.278, 3.594, 1.937], [3.593, 6.366, 9.351], [1.004, 8.184, 0.856], [3.381, 5.661, 6.403]], "Sn": [[2.478, 2.684, 6.093], [8.858, 8.821, 4.838], [2.153, 1.512, 8.921], [7.683, 10.803, 6.885], [1.615, 0.861, 2.829], [7.943, 4.831, 8.655], [1.008, 9.143, 4.887], [0.98, 3.057, 0.488], [6.838, 7.577, 7.264], [7.426, 2.372, 4.031], [6.862, 2.672, 0.173], [2.942, 7.216, 7.51], [7.823, 5.552, 1.244], [4.787, 5.84, 2.011]]}}, "structure_relaxed_by_dft": {"cubic_cell_side_angstrom": 11.02, "positions_angstrom": {"In": [[5.946, 2.263, 7.598], [4.5, 0.277, 4.085], [5.603, 8.431, 4.253], [10.094, 7.129, 7.787], [2.45, 5.901, 4.388], [4.228, 0.29, 0.185], [4.144, 10.261, 7.529], [3.882, 2.905, 2.665], [10.545, 7.147, 2.119], [1.819, 6.813, 10.518], [0.224, 9.928, 10.989], [5.013, 7.802, 10.347], [10.909, 4.018, 3.422], [0.671, 4.302, 8.146], [8.47, 8.608, 10.209], [5.184, 4.874, 5.779], [7.102, 10.168, 1.736], [10.307, 1.33, 5.567], [9.613, 1.165, 1.682], [9.501, 1.803, 9.118], [0.294, 10.026, 7.743], [3.765, 4.207, 10.035], [3.188, 8.688, 1.983], [7.837, 5.783, 4.462]], "O": [[3.738, 0.343, 9.283], [6.026, 0.223, 7.943], [10.521, 8.519, 3.698], [1.103, 6.438, 8.337], [8.006, 4.355, 10.586], [2.707, 2.291, 10.73], [2.801, 1.595, 4.373], [10.287, 3.251, 1.5], [6.04, 6.186, 0.308], [4.327, 9.807, 5.456], [2.347, 9.055, 7.94], [8.618, 7.027, 5.945], [4.133, 4.733, 3.691], [1.663, 4.789, 10.71], [0.949, 5.839, 2.908], [2.82, 0.958, 7.092], [3.967, 7.305, 3.377], [9.115, 6.974, 0.592], [2.042, 7.619, 5.539], [3.463, 0.813, 2.048], [3.468, 6.836, 0.887], [1.749, 2.97, 2.368], [9.514, 0.462, 7.607], [4.53, 4.037, 1.027], [5.013, 8.187, 8.061], [6.611, 9.035, 11.017], [6.346, 5.452, 7.626], [8.154, 6.853, 8.844], [7.951, 0.8, 2.828], [6.607, 6.169, 2.796], [10.558, 8.597, 6.379], [3.637, 9.311, 0.073], [7.938, 9.167, 8.135], [5.544, 3.086, 9.605], [8.53, 1.593, 10.883], [1.444, 4.12, 5.053], [0.842, 10.834, 5.847], [0.188, 2.824, 9.627], [8.988, 10.704, 5.271], [6.065, 0.919, 0.728], [0.548, 2.446, 6.933], [7.634, 8.643, 3.265], [9.369, 2.965, 4.508], [7.057, 1.436, 5.836], [10.827, 0.989, 3.517], [6.94, 4.07, 5.01], [9.246, 5.57, 2.931], [0.65, 0.745, 0.978], [7.927, 2.877, 8.193], [0.686, 0.209, 9.36], [4.49, 2.993, 6.292], [9.79, 5.034, 7.849], [2.613, 3.466, 8.245], [6.969, 9.154, 5.827], [9.272, 10.039, 0.739], [10.502, 8.684, 9.339], [5.497, 1.973, 3.568], [5.147, 9.783, 2.682], [1.998, 9.871, 3.261], [6.016, 6.793, 5.462], [7.292, 3.579, 1.953], [3.586, 6.369, 9.34], [1.012, 8.189, 0.867], [3.374, 5.65, 6.402]], "Sn": [[2.476, 2.667, 6.083], [8.857, 8.807, 4.834], [2.162, 1.515, 8.919], [7.676, 10.79, 6.88], [1.61, 0.864, 2.822], [7.929, 4.823, 8.65], [1.02, 9.14, 4.888], [0.976, 3.075, 0.485], [6.829, 7.567, 7.257], [7.413, 2.375, 4.019], [6.836, 2.677, 0.183], [2.926, 7.204, 7.506], [7.83, 5.54, 1.253], [4.796, 5.83, 2.01]]}}, "run_times": ["r²SCAN response to a field in our DFT code, 4 runs (97 to 102 atoms): 27 to 32 s each on one H100."]}